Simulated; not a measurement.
{"formula": "Zn2ZrF8", "space_group": "C2/m", "property": "Bader charges", "method": {"name": "r²SCAN, with Bader's analysis of the density", "program": "our DFT code", "known_error": "In our tests on over 100 crystals, our DFT code's and VASP's mean charges of an element differed by 0.01 e in the median, and by about 0.3 e at most, in perchlorates, where our DFT code's match a calculation with all the electrons."}, "notes": ["A Bader charge is not an oxidation state: in a salt it's usually smaller, and in an alloy it also counts how the atoms share the space.", "Our own script averages the atoms' charges, and gives any maximum of the density on a bond between two like atoms of a non-metal or metalloid to those atoms.", "The remaining notes are on the crystal's structure and ground state.", "The gap of a halide in r²SCAN is typically 25 to 35% too narrow, by our tests."], "structure": {"cell": {"a": 9.373, "b": 6.984, "c": 4.269, "beta": 93.48}, "sites": [["Zn", "4i", 0.3813, 0, 0.7248], ["Zr", "2a", 0, 0, 0], ["F", "4i", 0.1735, 0, 0.7431], ["F", "4i", 0.4041, 0, 0.2419], ["F", "8j", 0.1009, 0.2109, 0.2482]], "relaxed_in": "r²SCAN", "starting_structure": "a calculated one from the Alexandria database"}, "values": {"mean_charges_e": {"Zn": 1.55, "Zr": 2.9, "F": -0.75}, "mean_basin_volumes_Å3": {"Zn": 8.8, "Zr": 9.9, "F": 14.0}}, "ground_state": {"method": "r²SCAN", "program": "our DFT code", "energy_above_hull_meV_per_atom": 71, "magnetic_order": "none"}, "run_times": {"this_property": ["Our DFT code, r²SCAN single point with Bader charges (11 atoms, 288 k-points): 20 s on 4 vCPUs (AMD EPYC)."]}}